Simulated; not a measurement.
{"formula": "Pt4Ge3Si", "space_group": "Pm", "property": "orbital make-up of the electronic states", "method": {"name": "r²SCAN, with Löwdin's projections of the states", "program": "our DFT code", "known_error": "In our tests on 61 crystals, our DFT code and VASP agreed within 0.05 eV on a centre and 1 point on a share nine times in ten, but another choice of orbitals often changes a share by 10 to 60% of itself, and typically moves a centre by 0.1 eV, or by 0.3 for an early metal's d and 0.7 for a metal's p."}, "notes": ["Our DFT code projects the states on free atoms' orbitals, made orthogonal by Löwdin's method, and our own script averages over energy, so counts and shares are approximate.", "A shell's centre is the mean energy of the middle 80% of its filled states, over all its element's atoms, and its marks are the means around their 10% and 90% points. Its count includes its share of the bonds, so a formally empty shell has one too.", "Energies are from the Fermi level, and states are counted down to −12 eV, or −17 for Ge 4s, Ge 4p and Si 3p. A shell may have gaps between its marks, so its centre is a mean and needn't be a level. Weight in a distant band can pull a mark far out, and the centre too.", "Densities of states are of both spins, and are converged to about 5%, except beside narrow peaks and in dips. Those at the Fermi level are averaged over about 0.1 eV, so beside a steep edge they take in its tail.", "The rest of the states lies in shells that aren't named, such as most elements' outer s, or in no orbital, as between the atoms. Most metals' empty p shells aren't projected on, so their neighbours' counts and shares take in part of that weight.", "These states are calculated without spin–orbit coupling, which would split Pt 5d."], "structure": {"cell": {"a": 5.742, "b": 3.679, "c": 6.094, "beta": 90.15}, "sites": [["Pt", "1a", 0, 0, 0], ["Pt", "1a", 0.4855, 0, 0.1043], ["Pt", "1b", 0.006, 0.5, 0.6256], ["Pt", "1b", 0.4973, 0.5, 0.5052], ["Ge", "1a", 0.1807, 0, 0.3962], ["Ge", "1a", 0.6826, 0, 0.7236], ["Ge", "1b", 0.8098, 0.5, 0.2227], ["Si", "1b", 0.3112, 0.5, 0.8932]], "relaxed_in": "r²SCAN", "starting_structure": "a calculated one from the Open Quantum Materials Database"}, "values": {"filled_shells": {"Pt 5d": {"electrons_per_atom": 8.9, "centre_eV": -4.56, "lower_mark_eV": -7.0, "upper_mark_eV": -2.4}, "Ge 4s": {"electrons_per_atom": 1.5, "centre_eV": -9.56, "lower_mark_eV": -12.1, "upper_mark_eV": -2.8}, "Ge 4p": {"electrons_per_atom": 2.7, "centre_eV": -4.82, "lower_mark_eV": -8.6, "upper_mark_eV": -1.4}, "Si 3p": {"electrons_per_atom": 2.7, "centre_eV": -5.08, "lower_mark_eV": -8.6, "upper_mark_eV": -1.5}}, "states_at_the_fermi_level_per_eV_per_atom": 0.23, "mean_states_per_eV_per_atom_in_ranges_from_the_fermi_level": {"−1.5 to 0 eV": 0.24, "−0.3 to 0 eV": 0.22, "0 to 0.3 eV": 0.26, "0 to 1.5 eV": 0.35}, "shares_at_the_fermi_level_percent": {"Pt 5d": 42, "Ge 4p": 27, "Ge 4s": 12, "Si 3p": 8, "the rest": 11}, "states_at_the_fermi_level_per_eV_per_atom_of_its_element": {"Pt 5d": 0.19, "Ge 4s": 0.075, "Ge 4p": 0.17, "Si 3p": 0.15}}, "ground_state": {"method": "r²SCAN", "program": "our DFT code", "energy_above_hull_meV_per_atom": 22, "magnetic_order": "none"}, "notes_on_the_results": {"notes": ["Within 1.5 eV of the Fermi level the density of states, per eV and atom and averaged over about 0.1 eV, is highest (0.45) at the upper end of that range. Within 1.5 eV of the Fermi level it is lowest (0.19) at −1.15 eV."]}, "run_times": {"this_property": ["Our DFT code, r²SCAN single point with density of states (8 atoms, 360 k-points, 2,376-point k-mesh for the density of states): 56 s on 16 vCPUs (AMD EPYC)."]}}